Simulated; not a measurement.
{"formula": "K2AlF5·H2O", "space_group": "Cmcm", "property": "point defect", "of": {"defect": "interstitial Al"}, "method": {"name": "r²SCAN supercell at one k-point, searched from several starting structures in PBEsol, corrected for its size, and set against HSE06's band edges", "program": "VASP 6.6.1, with our DFT code for the band edges and the permittivity, and pydefect 0.10.1 for the correction"}, "notes": ["Charges from +3 to +1 were calculated, in a supercell of 88 atoms whose images lie 11.0 Å apart. There, at one mean-value k-point, away from Γ, VASP relaxed eight defect structures with PBEsol, and then, with r²SCAN, the best at each charge that the defect held. A relaxation stops, often at its first step in the second functional, once it is predicted to gain under 4 meV more in the first or 8 meV in the second, and that gain is counted. One that runs out of steps may have up to 50 meV left. The size correction (after Kumagai and Oba) uses a static permittivity of 5.5 to 6.1 by axis.", "The remaining notes are on the crystal's structure and ground state.", "The gap in r²SCAN is typically 20 to 30% too narrow, by our tests."], "caution": "Some of these results are doubtful; see the notes after them.", "structure": {"cell": {"a": 9.045, "b": 7.992, "c": 7.489}, "sites": [["K", "8g", 0.2161, 0.2809, 0.25], ["Al", "4a", 0, 0, 0], ["O", "4c", 0, 0.5315, 0.25], ["H", "8f", 0, 0.3938, 0.6474], ["F", "4c", 0, 0.0016, 0.25], ["F", "8e", 0.1967, 0, 0], ["F", "8f", 0, 0.2238, 0.5]], "relaxed_in": "r²SCAN", "starting_structure": "a measured one from the Crystallography Open Database"}, "values": {"stable_charges": null, "transition_levels": null, "formation_energy_with_fermi_level_at_valence_band_top_eV": null, "formation_energy_with_fermi_level_in_mid_gap_eV": null}, "ground_state": {"method": "r²SCAN", "program": "our DFT code", "energy_above_hull_meV_per_atom": 0, "magnetic_order": "none"}, "notes_on_the_results": {"notes": ["The band edges are HSE06's, by our DFT code, 8.4 eV apart. Aligned by the mean electrostatic potential, HSE06's valence-band top lies 0.98 eV below r²SCAN's, and its conduction-band bottom 0.27 eV above r²SCAN's, whose gap is 7.11 eV with the supercell's settings. Unless it is said below, a deep level stays put while those edges move, so its depth changes by that edge's shift.", "The defect's levels aren't settled, since at a charge of +3 a run didn't finish or didn't settle.", "The study goes on without counting those runs of the defect, so none of the numbers below is settled. As the Fermi level rises through the gap, the defect's charge goes from +3 to +2, then +1, then 0. (+3/+2) lies 4.59 eV above the valence-band top and 3.76 eV below the conduction-band bottom: its electron traps itself on and around one H (one with 1 O neighbour). That comes from the closed shell's own orbital, counted from the band edge, which avoids the self-interaction that spreads such a carrier. This level moves with that edge, so HSE06's shift is no part of its depth. (+2/+1) isn't settled: it comes out 7.48 eV above the valence-band top and 0.87 eV below the conduction-band bottom, but would move towards the trapped electron's level by as much as that one is too deep. The crossing (+3/+1) doesn't depend on that, and lies 6.04 eV above the valence-band top. (+1/0) isn't settled: at a charge of 0, its electron might trap itself in so polar a crystal, and no distortion that would trap it was calculated. It isn't known whether the defect can turn negative.", "At a charge of +3, it has 4 F at 1.76 to 1.92 Å and 2 O at 1.94 to 1.97 Å, and 2 H atoms have moved 1.7 to 2.2 Å off their sites. At a charge of +1, it has 2 F at 1.91 Å and 1 O at 1.98 Å, and one K atom has moved 2.2 Å away from it. At a charge of +2 the defect has the trapped electron. 45% of its orbital is on one H, with 31% on one O and 7% on one F nearby. The H's bond to O, of 0.99 Å, lengthens by 0.67 Å.", "Formation energy, not settled: 4.93 eV with the Fermi level in mid-gap (−7.60 eV at the valence-band top and 12.61 eV or less at the conduction-band bottom), under the conditions of growth that favour the defect most, with a chemical potential, counted from the element at 0 K, of −5.86 eV for Al, in equilibrium with H₂ gas at 1000 K and 1 bar, solid K₂AlF₅ (structure by analogy) and solid Al(OH)₃ from the Materials Project. Under the conditions that favour it least, it costs 2.49 eV more. Where the energy is below zero, the defect would form until it had moved the Fermi level.", "At a charge of +2 the defect can capture a hole from the valence-band top, which frees 4.59 eV. Its luminescence isn't settled, since its levels aren't, so these numbers are only for information. The atoms then move, by 9.2 amu^½ Å in mass-weighted distance, and give 4.98 eV to phonons, which is more than that, so it gives off no light. Of that relaxation, 0.59 eV is the correction for the cell's size, mostly for the ions' polarisation beyond it. The motion and its forces are only those within the cell. By the forces that set off that motion, the phonons' mean energy is 92 meV, and so the Huang–Rhys factor is 54. The two states' parabolas cross 0.01 eV up, which is the classical barrier to capture without light. Any error in HSE06's gap passes into these energies.", "At a charge of +3 and +2 at least one starting structure didn't settle, or rearranged the whole cell, and is left out.", "These further numbers aren't settled. With a calculated band mass of 0.55 free-electron masses, a hydrogen-like model would bind the electron at a charge of 0 by roughly 0.21 eV.", "Only its likeliest places were calculated, so a lower one may have been missed. At a charge of +1 it has pushed one K so far that it may have taken that atom's site, and left that atom as the interstitial. The two may then cost less apart. Only the nearest neighbours are listed, so longer bonds may be left out."], "on_the_method": {"known_error": "This sort of defect wasn't checked systematically, but donors' levels deeper than 0.1 eV were 0.4 eV from measured ones on average, and anion vacancies' 0.6 eV; formation energies were 0.5 eV off for Schottky and Frenkel pairs, nearly all in halides, and a like calculation of neutral oxygen vacancies was 0.8 eV off."}}, "run_times": {"this_property": ["Our DFT code, r²SCAN single point (22 atoms, 36 k-points): 26 s on 4 vCPUs (Intel Xeon).", "Our DFT code, HSE06 single point (22 atoms, 3×3×3 k-mesh): 17 s on 16 vCPUs (AMD EPYC).", "Our DFT code, r²SCAN single point with band energies (22 atoms, 64 k-points, bands at 4 k-points): 22 s on 4 vCPUs (Intel Xeon).", "Our DFT code, r²SCAN DFPT Γ-point phonons, permittivity and Born charges with their ground state (22 atoms, 36 k-points, further k-points of its own for the field's response): 30 s on 16 vCPUs (AMD EPYC).", "pydefect, finite-size charge corrections, 19 runs: 1 to 5 s each on 4 vCPUs, summing to 53 s.", "Its runs, timed or not, include those on the perfect crystal, and any on an element, but not those behind its hull of competing phases."]}}